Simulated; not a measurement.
{"formula": "Na2PtBr6", "space_group": "R-3", "property": "band gap under pressure", "method": {"name": "r²SCAN+rVV10, from cells of slightly less and more volume with the shape and atoms relaxed, at 0 K", "program": "dft", "known_error": "In our tests of r²SCAN on nine mostly stiff crystals without moments, the gap's dE/d ln V was on average 1.0 eV from the measured one and its dE/dP 7 meV per GPa, though a soft crystal's error per GPa can be many times that."}, "notes": ["Its molecules, chains or layers are only weakly bound to one another, so the modulus, and any slope per GPa, is rough.", "The slopes leave out spin–orbit coupling, which can change them.", "The remaining notes are on the crystal's structure and ground state.", "In our tests on compounds of Rh, Ir, Pd, Pt or Au with oxygen or a halogen, the gap in r²SCAN+rVV10 was typically 30 to 50% narrower than HSE06's, which may itself be too wide."], "structure": {"cell": {"a": 7.016, "c": 17.403}, "sites": [["Na", "6c", 0, 0, 0.3078], ["Pt", "3a", 0, 0, 0], ["Br", "18f", 0.0451, 0.3084, 0.0834]], "relaxed_in": "r²SCAN+rVV10", "starting_structure": "a calculated one, made by putting other elements into a structure from the Materials Project or the Crystallography Open Database and relaxing it with the learned potential PET-OMat"}, "values": {"gap_slope_with_pressure_meV_per_GPa": -71.0, "gap_slope_with_log_volume_eV": 1.19, "least_direct_gap_slope_with_log_volume_eV": 1.19, "hydrostatic_bulk_modulus_GPa": 16.8}, "ground_state": {"method": "r²SCAN+rVV10", "program": "dft", "energy_above_hull_meV_per_atom": 6, "band_gap_eV": 1.91, "band_gap_with_spin_orbit_eV": 1.83, "magnetic_order": "none"}, "notes_on_the_results": {"notes": ["With 2% less and more volume (steps of 0.02 in ln V), and the shape and atoms relaxed, the pressure changes by +0.37 and −0.30 GPa, which is a bulk modulus of 16.8 GPa. Each 1% of volume changes a by 0.22% and c by 0.56%.", "The r²SCAN+rVV10 gap changes by −23 meV when squeezed and by +25 meV when stretched, so dE/d ln V is 1.19 eV and dE/dP is −71.0 meV per GPa.", "The gap stays direct, so the least direct gap has nearly the same slope.", "The remaining notes are on the crystal's structure and ground state.", "The crystal lies 6 meV per atom above another structure of this formula, one built by analogy with a form of Na₂PtCl₆, in space group P2_1/c."]}, "run_times": {"this_property": ["r²SCAN+rVV10 relaxation in a fixed cell, 5 runs (9 atoms, 162 k-points): from 5 s (2 steps) to 11 s (4 steps) on 16 vCPUs (Intel Xeon), summing to 39 s.", "r²SCAN+rVV10 single point with band energies, 3 runs (9 atoms, 50 k-points): from 11 s (bands at 15 k-points) to 13 s (bands at 39 k-points) on 4 vCPUs (Intel Xeon), summing to 35 s.", "Together these used 13 vCPU-minutes."]}}